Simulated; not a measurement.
{"formula": "BaY3(BO3)4", "space_group": "R32", "property": "plasma frequency and Fermi velocity", "method": {"name": "r²SCAN", "program": "The DFT code and BoltzTraP2 26.3.1", "known_error": "In our tests on 28 metals, its plasma frequencies missed the measured ones by 13% in the median and were mostly too high, most of all in the magnets Fe and FeSn, at 1.7 and 2.6 times the measured."}, "notes": ["BoltzTraP2 interpolated the bands from 288 irreducible k-points. The sums over the Fermi surface are at 300 K, without spin–orbit coupling. The plasma frequency is Drude's, unscreened. All electrons are taken to have one mean free path λ, which isn't calculated. Correlations that make electrons heavier are left out.", "These are the figures of the magnetic order that is given, and can change much with that order.", "The remaining notes are on the crystal's structure and ground state.", "Without a U, r²SCAN can turn an insulating oxide or halide with moments into a metal.", "r²SCAN can give a metal moments that are too large, or that the real one lacks, and can choose the wrong order."], "caution": "The crystal's structure or ground state is in some doubt; see the notes after the results.", "structure": {"cell": {"a": 10.252, "c": 8.785}, "sites": [["Ba", "3a", 0, 0, 0], ["Y", "9d", 0.545, 0, 0], ["B", "3b", 0, 0, 0.5], ["B", "9e", 0.4542, 0, 0.5], ["O", "9e", 0.5891, 0, 0.5], ["O", "9e", 0.8654, 0, 0.5], ["O", "18f", 0.0105, 0.2119, 0.1886]], "relaxed_in": "r²SCAN", "starting_structure": "a calculated one from the Alexandria database"}, "values": {"plasma_frequency_eV": 0.74, "rms_fermi_velocity_1e5_m_per_s": 0.72, "resistivity_times_mean_free_path_1e-16_ohm_m2": 69.7, "lowest_plasma_frequency_eV": 0.56, "highest_plasma_frequency_eV": 0.82, "resistivity_times_mean_free_path_along_best_axis_1e-16_ohm_m2": 60.5, "resistivity_times_mean_free_path_along_worst_axis_1e-16_ohm_m2": 99.9, "spin_polarisation_of_current_percent": -100}, "ground_state": {"method": "r²SCAN", "program": "dft", "energy_above_hull_meV_per_atom": 77, "magnetic_order": "ferromagnetic", "kind_of_order_is_decided_in_this_method": false}, "notes_on_the_results": {"notes": ["The plasma frequency is 0.82 eV in the ab plane and 0.56 along c, with a root mean square of 0.74.", "The resistivity times λ is 60.5 × 10⁻¹⁶ Ω m² in the ab plane and 99.9 along c, with a harmonic mean of 69.7.", "The mean plasma frequency is 0.02 eV for the majority spin and 0.74 eV for the minority spin, which add in squares. In these sums the two spins have 0.00 and 0.53 states per eV and atom. With one relaxation time, the current's spin polarisation is 100%, in favour of the minority spin.", "The remaining notes are on the crystal's structure and ground state.", "The magnetic order is undecided, since no order with opposed spins was tried.", "The ground state's Fermi level lies about 0.3 eV below a gap of about 5.3 eV, with 1 hole between them for every 20 atoms. A functional without exact exchange, or a high symmetry, can spread out a carrier that the real crystal traps."]}, "run_times": {"this_property": ["r²SCAN single point with band energies, 5 runs (20 atoms, 325 k-points, spin-polarised): from 30 s (bands at 44 k-points) to 88 s (bands at 320 k-points) on 16 vCPUs (AMD EPYC), summing to 5.3 min.", "BoltzTraP2, band interpolation and Boltzmann transport, 3 runs (20 atoms, 7 bands): from 4 s (44 irreducible k-points) to 5 s (288 irreducible k-points) on 4 vCPUs (AMD EPYC), summing to 13 s.", "Together these used 86 vCPU-minutes."]}}